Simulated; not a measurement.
{"material": "amorphous SiO₂/largely crystalline HfO₂ with an oxide layer of 75% Sr and 25% Mg", "family": "dipole layers between amorphous silica and largely crystalline hafnia", "design": {"dopant": "Mg", "codopant": "Sr", "share": 75}, "added_cations_1e14_per_cm2": {"Mg": 1.81, "Sr": 5.44}, "method": "Learned potentials made this structure. NEP89 quenched the two films, and PET-MAD relaxed them, and then, with every mass set to 25 u, melted the middle of the stack at 5000 K, held it at 3200 K for 4.5 ps, cooled it to 1400 K in 9 ps and then to 100 K, and relaxed it. r²SCAN at 500 eV (PAW, Γ point, dipole correction) then relaxed it for up to 12 steps, towards 0.12 eV/Å. Atoms tagged 0 stayed where the potentials put them, and those tagged 2 moved as one body. The undoped stacks' and crystalline oxides' values were calculated beforehand in the DFT code, with the same PAW files. A threshold shift is the vacuum step of a blank, which is the same stack with a layer of HfO₂, less this stack's.", "check_against_measurements": "This method missed its check: for six elements, differences between mean shifts were 0.32 V off, where 0.25 was allowed and predicting no change gives 0.44. That supports a large change's direction, and not its size. The other quantities are unchecked. Measured with Sr alone, in other stacks: the most negative of five caps of unknown dose (Kirsch et al., Applied Physics Letters, 2008), whose shifts were 0.25 to 0.6 V in size (Sivasubramani et al., VLSI Symposium 2007).", "limits": "There is no silicon channel, gate metal or fixed charge, and the layer was put at the interface by hand. The potentials have no explicit long-range electrostatics. PET-MAD's energies favour large dipoles more than r²SCAN's do, so it probably exaggerates differences between layers. The slab's free faces can set its gap. The melt's height is fixed by an assumed volume for each oxide, which the added thickness mostly repeats.", "note": "This is one small glass. Its step scatters from glass to glass by 0.6 to 1.2 V, depending on the layer, so only the mean of many is a prediction. A state's shares are as the DFT code divides it among the atoms, and another division would give other shares.", "zero_of_the_shifts": "The blank only adds HfO₂ to HfO₂, which should shift nothing, yet its vacuum step lies 0.26 ± 0.05 V from that of the stack with no layer, for an unknown cause. So the zero of these shifts is unsure by about that much, and those from the blank were mostly more negative than the measured ones.", "threshold_shift_of_all_cells_V": {"mean": -1.016, "standard_error": 0.078, "cells": 127, "mean_from_the_stack_with_no_layer": -0.744}, "r2SCAN": {"vacuum_step_hafnia_less_silica_eV": -0.645, "slab_gap_eV": 4.122, "highest_filled_state_shares": {"O": 0.95, "Si": 0.0, "Hf": 0.05, "Mg": 0.0, "Sr": 0.0}, "lowest_empty_state_shares": {"O": 0.66, "Si": 0.14, "Hf": 0.04, "Mg": 0.01, "Sr": 0.15}, "threshold_shift_V": -1.213, "largest_force_left_eV_per_angstrom": 0.038, "dopants": {"Mg": {"effective_coordination_number": 4.39, "oxygen_bond_angstrom": 2.051, "share_of_its_oxygens_on_Si": 0.44, "share_of_its_oxygens_on_Hf": 0.78}, "Sr": {"effective_coordination_number": 5.01, "oxygen_bond_angstrom": 2.538, "share_of_its_oxygens_on_Si": 0.61, "share_of_its_oxygens_on_Hf": 0.48}}, "Si_O_Si_bridges": 41, "oxygens_on_one_Si": 14, "O_O_bonds": 0}, "structure_from_the_learned_potentials": {"cell_angstrom": [10.5, 10.5, 29.0], "elements": "O O Si O Si O O O O O Si Si O O O O O O O Si O O Si O O O O O Si O O O O Si O Si O Si O O Si O O O Si O O O Si O Si Si Si Si Si O O O O O O O O O Si Si Si Si O Si O Si Hf O O O Hf Hf O O O O O O Hf Hf O O O O O O O O O O O O O O O Hf Hf O O Hf Hf O O Hf Hf O O O Hf O O Hf Hf Hf O Hf O O O O O Hf O O Hf Hf O Hf O O O O Hf Hf O O Hf Hf O O O Mg O Sr Sr Sr O Sr O O Sr Sr O Mg", "tags": "0001001101111000001110110011010100000101011001001011111111001111100000001122122121212221211112212222221121111222212211221121211222112111121211121111111111111111", "positions_angstrom": [[3.497, 2.172, 6.358], [4.709, 10.22, 8.685], [0.591, 2.062, 8.72], [7.409, 2.567, 9.367], [2.102, 1.363, 6.368], [1.678, 7.81, 5.26], [0.971, 1.892, 10.288], [2.995, 3.378, 11.08], [9.574, 1.588, 8.376], [8.526, 0.728, 10.724], [6.063, 3.412, 9.242], [9.594, 5.81, 12.301], [5.911, 0.333, 11.137], [1.025, 2.388, 5.703], [9.637, 4.157, 6.451], [4.038, 8.484, 5.912], [7.383, 0.137, 8.327], [5.687, 0.768, 6.518], [4.581, 8.632, 10.673], [4.174, 4.472, 11.34], [8.512, 6.76, 13.014], [10.448, 8.305, 8.993], [4.606, 10.281, 10.307], [5.51, 3.848, 10.677], [1.365, 6.654, 7.641], [8.922, 6.267, 8.072], [7.955, 7.876, 10.029], [2.291, 7.796, 9.935], [2.509, 8.99, 6.018], [7.82, 10.018, 12.842], [2.26, 10.498, 5.493], [3.331, 0.667, 10.765], [4.19, 7.248, 8.289], [8.236, 1.189, 9.195], [9.948, 6.637, 5.726], [6.011, 10.142, 7.66], [7.526, 5.428, 6.032], [3.843, 7.372, 9.877], [5.747, 3.474, 6.433], [2.824, 6.308, 14.278], [4.978, 2.168, 6.973], [9.032, 4.255, 12.282], [9.912, 6.26, 10.738], [4.911, 2.234, 8.616], [9.001, 5.64, 6.58], [5.426, 6.787, 14.06], [5.216, 6.1, 6.393], [1.629, 1.094, 7.917], [8.507, 3.15, 13.368], [0.963, 3.523, 8.08], [4.33, 5.628, 14.239], [9.243, 7.17, 9.456], [1.347, 5.649, 14.661], [2.318, 1.896, 11.245], [7.336, 0.692, 11.903], [4.041, 5.978, 10.679], [0.412, 2.03, 16.672], [3.074, 1.793, 15.363], [6.573, 4.87, 8.486], [2.074, 9.091, 7.571], [7.786, 8.824, 16.04], [0.415, 5.844, 13.318], [7.304, 2.15, 12.657], [0.905, 6.419, 16.032], [6.755, 10.075, 16.278], [6.244, 4.941, 6.879], [4.938, 7.596, 6.921], [1.471, 7.997, 8.566], [6.199, 8.6, 7.193], [1.042, 6.544, 6.042], [1.518, 5.007, 5.758], [0.704, 3.779, 6.478], [9.847, 9.107, 19.555], [4.66, 2.609, 19.912], [6.396, 6.529, 21.924], [9.896, 4.006, 21.734], [6.434, 3.644, 19.457], [8.146, 5.414, 22.216], [8.142, 9.293, 23.67], [8.134, 10.307, 20.058], [6.396, 4.005, 21.733], [8.141, 5.152, 20.147], [2.896, 6.528, 21.926], [10.202, 10.258, 17.917], [4.645, 5.415, 22.216], [1.144, 0.166, 22.202], [8.149, 6.854, 23.736], [6.16, 10.21, 17.88], [9.895, 1.286, 21.916], [4.61, 7.868, 19.853], [3.003, 7.598, 17.856], [5.365, 10.263, 15.459], [4.59, 5.149, 20.002], [4.643, 9.294, 23.674], [4.646, 6.853, 23.74], [0.986, 2.631, 19.575], [6.393, 9.257, 21.721], [4.644, 4.04, 23.686], [9.896, 6.532, 21.914], [4.644, 1.598, 23.731], [9.896, 9.26, 21.719], [6.396, 8.004, 23.307], [4.661, 6.434, 18.443], [4.69, 10.41, 20.036], [2.896, 9.255, 21.72], [8.118, 6.456, 18.609], [9.868, 3.86, 19.692], [8.271, 2.77, 19.233], [2.914, 10.355, 17.99], [1.144, 5.414, 22.215], [9.896, 8.002, 23.302], [1.146, 4.04, 23.687], [1.145, 1.598, 23.733], [2.884, 5.041, 17.966], [2.896, 8.003, 23.307], [2.895, 1.281, 21.915], [7.778, 0.82, 15.977], [4.649, 1.209, 18.43], [9.896, 2.748, 23.314], [6.395, 2.747, 23.313], [2.979, 2.409, 18.024], [1.226, 1.098, 18.263], [8.144, 4.04, 23.689], [9.762, 5.014, 18.04], [2.894, 4.004, 21.731], [6.399, 7.541, 18.112], [1.169, 5.184, 19.975], [4.644, 0.165, 22.201], [1.141, 6.853, 23.737], [6.395, 1.281, 21.918], [1.19, 1.907, 14.751], [2.866, 3.791, 19.593], [8.145, 1.598, 23.735], [2.875, 8.966, 19.56], [1.178, 10.409, 20.052], [6.506, 5.112, 18.068], [1.16, 7.892, 19.611], [1.144, 9.293, 23.673], [1.069, 6.437, 18.106], [8.145, 0.168, 22.201], [8.127, 7.851, 19.994], [4.547, 4.63, 15.5], [6.464, 9.089, 19.606], [2.895, 2.747, 23.311], [9.736, 2.184, 13.807], [9.758, 7.554, 18.062], [0.634, 10.396, 14.864], [9.465, 10.113, 16.074], [7.747, 3.845, 14.624], [10.268, 10.38, 12.531], [5.574, 2.294, 14.871], [8.558, 2.87, 16.735], [4.393, 4.604, 12.919], [6.734, 7.96, 12.023], [5.972, 2.504, 17.709], [1.774, 1.52, 12.702], [7.504, 6.489, 15.136], [3.09, 9.437, 15.668], [1.535, 4.059, 15.001], [3.025, 3.672, 16.37]]}, "structure_after_r2SCAN": {"cell_angstrom": [10.5, 10.5, 29.0], "elements": "O O Si O Si O O O O O Si Si O O O O O O O Si O O Si O O O O O Si O O O O Si O Si O Si O O Si O O O Si O O O Si O Si Si Si Si Si O O O O O O O O O Si Si Si Si O Si O Si Hf O O O Hf Hf O O O O O O Hf Hf O O O O O O O O O O O O O O O Hf Hf O O Hf Hf O O Hf Hf O O O Hf O O Hf Hf Hf O Hf O O O O O Hf O O Hf Hf O Hf O O O O Hf Hf O O Hf Hf O O O Mg O Sr Sr Sr O Sr O O Sr Sr O Mg", "tags": "0001001101111000001110110011010100000101011001001011111111001111100000001122122121212221211112212222221121111222212211221121211222112111121211121111111111111111", "positions_angstrom": [[3.497, 2.172, 6.358], [4.709, 10.22, 8.685], [0.591, 2.062, 8.72], [7.406, 2.556, 9.391], [2.102, 1.363, 6.368], [1.678, 7.81, 5.26], [0.989, 1.87, 10.255], [3.005, 3.304, 11.102], [9.574, 1.588, 8.376], [8.588, 0.654, 10.668], [6.065, 3.403, 9.24], [9.518, 5.648, 12.1], [5.976, 0.177, 11.12], [1.025, 2.388, 5.703], [9.637, 4.157, 6.451], [4.038, 8.484, 5.912], [7.383, 0.137, 8.327], [5.687, 0.768, 6.518], [4.576, 8.567, 10.667], [4.166, 4.415, 11.344], [8.44, 6.543, 12.869], [10.448, 8.305, 8.993], [4.648, 10.204, 10.3], [5.511, 3.829, 10.675], [1.365, 6.654, 7.641], [8.922, 6.267, 8.072], [7.97, 7.936, 10.009], [2.283, 7.78, 9.936], [2.509, 8.99, 6.018], [7.974, 9.881, 12.75], [2.26, 10.498, 5.493], [3.399, 0.626, 10.715], [4.19, 7.248, 8.289], [8.236, 1.189, 9.195], [9.948, 6.637, 5.726], [6.011, 10.142, 7.66], [7.526, 5.428, 6.032], [3.827, 7.318, 9.876], [5.747, 3.474, 6.433], [2.721, 6.254, 14.016], [4.978, 2.168, 6.973], [8.967, 4.096, 11.996], [9.876, 6.195, 10.592], [4.911, 2.234, 8.616], [9.001, 5.64, 6.58], [5.278, 6.861, 13.92], [5.216, 6.1, 6.393], [1.629, 1.094, 7.917], [8.477, 3.051, 13.15], [0.963, 3.523, 8.08], [4.251, 5.657, 14.137], [9.221, 7.184, 9.42], [1.289, 5.437, 14.336], [2.346, 1.811, 11.172], [7.421, 0.543, 11.845], [3.99, 5.913, 10.668], [0.395, 1.778, 16.37], [3.1, 1.703, 14.988], [6.573, 4.87, 8.486], [2.074, 9.091, 7.571], [7.738, 8.552, 15.536], [0.4, 5.646, 12.992], [7.288, 2.01, 12.523], [0.751, 6.15, 15.673], [6.702, 9.773, 15.808], [6.244, 4.941, 6.879], [4.938, 7.596, 6.921], [1.471, 7.997, 8.566], [6.199, 8.6, 7.193], [1.042, 6.544, 6.042], [1.518, 5.007, 5.758], [0.704, 3.779, 6.478], [9.785, 8.688, 19.066], [4.642, 2.12, 19.486], [6.345, 6.049, 21.437], [9.845, 3.526, 21.247], [6.384, 3.194, 18.98], [8.095, 4.934, 21.729], [8.091, 8.813, 23.183], [8.077, 9.849, 19.546], [6.345, 3.525, 21.245], [8.092, 4.655, 19.687], [2.845, 6.049, 21.438], [10.154, 9.86, 17.435], [4.594, 4.935, 21.729], [1.093, -0.314, 21.715], [8.098, 6.374, 23.249], [6.087, 9.793, 17.392], [9.844, 0.806, 21.429], [4.602, 7.371, 19.286], [3.012, 7.184, 17.312], [5.328, 9.967, 14.956], [4.575, 4.665, 19.425], [4.592, 8.814, 23.186], [4.595, 6.374, 23.252], [0.95, 2.158, 19.187], [6.342, 8.777, 21.233], [4.593, 3.56, 23.198], [9.845, 6.052, 21.427], [4.592, 1.118, 23.243], [9.845, 8.78, 21.231], [6.345, 7.524, 22.819], [4.633, 5.933, 17.819], [4.626, 9.916, 19.55], [2.845, 8.775, 21.232], [8.086, 5.997, 18.2], [9.828, 3.365, 19.235], [8.217, 2.306, 18.749], [2.879, 9.921, 17.502], [1.094, 4.934, 21.728], [9.845, 7.522, 22.814], [1.095, 3.56, 23.2], [1.094, 1.118, 23.246], [2.708, 4.63, 17.574], [2.845, 7.523, 22.82], [2.844, 0.801, 21.427], [7.696, 0.549, 15.57], [4.578, 0.782, 17.98], [9.845, 2.268, 22.827], [6.344, 2.267, 22.825], [2.927, 1.984, 17.623], [1.193, 0.652, 17.845], [8.093, 3.56, 23.201], [9.746, 4.594, 17.618], [2.843, 3.525, 21.244], [6.398, 7.078, 17.545], [1.088, 4.715, 19.555], [4.593, -0.315, 21.713], [1.09, 6.373, 23.249], [6.344, 0.802, 21.431], [1.165, 1.671, 14.484], [2.809, 3.339, 19.159], [8.094, 1.118, 23.247], [2.886, 8.492, 19.05], [1.122, 9.942, 19.571], [6.567, 4.638, 17.563], [1.147, 7.447, 19.123], [1.093, 8.813, 23.185], [0.984, 5.992, 17.71], [8.094, -0.312, 21.714], [8.034, 7.392, 19.56], [4.472, 4.87, 15.546], [6.402, 8.616, 19.101], [2.844, 2.267, 22.823], [9.715, 2.148, 13.666], [9.67, 7.146, 17.638], [0.587, 10.158, 14.488], [9.383, 9.8, 15.6], [7.672, 3.757, 14.363], [10.377, 10.03, 12.183], [5.56, 1.98, 14.616], [8.561, 2.582, 16.305], [4.416, 4.524, 12.929], [6.729, 7.925, 12.044], [5.836, 2.118, 17.205], [1.744, 1.266, 12.529], [7.362, 6.207, 15.005], [3.147, 8.815, 15.258], [1.583, 3.868, 14.614], [2.99, 3.419, 16.018]]}, "run_times": ["melt and quench of 2 cells with the learned potential PET-MAD, 64 runs (160 atoms): 2,063 to 6,401 s each on 4 vCPUs (AMD EPYC, Intel Xeon).", "r²SCAN relaxation, 127 runs (160 atoms): 87 to 799 s each on 16 vCPUs (AMD EPYC, Intel Xeon).", "HSE06 single point, 4 runs (160 atoms): 402 to 529 s each on 16 vCPUs (AMD EPYC)."]}